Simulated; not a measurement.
{"material": "amorphous In₈₈Mg₁₂ oxide", "family": "amorphous oxide semiconductors", "design": {"base": "In", "second": "Mg", "second_percent": 12, "third": null, "third_percent": 0, "fourth": null, "fourth_percent": 0}, "nominal_atomic_percent": {"In": 36.07, "Mg": 4.92, "O": 59.02}, "method": "One cell of this glass, which learned potentials quenched from the melt and DFT then relaxed. One cell's values scatter about the glass's. Springs kept the hot anions from pairing. So fast a quench leaves more disorder than a real glass has, and the composition may really crystallise or unmix. VASP then calculated the cells in r²SCAN+rVV10 at one k-point, without spin. A cell counts as relaxed if no force is over 0.15 eV/Å. A learned potential proposes how the ions follow a strain or a field, and directions in which it slides are pinned. That can leave one cell's modulus a fifth too high. The moduli are Voigt's averages, an upper bound. Neighbours are counted within 1.32 times the cation's usual distance to its three nearest anions, and their means are over the cations. The mean bond length averages each kind of bond's median. The formation energy is from the elements' crystals and molecules, whose runs had their own cutoff and k-meshes, with no correction. The electrons' responses are plain r²SCAN's. ε∞ is from our DFT code, by perturbation theory on a 3×3×3 mesh, with the cells as VASP had relaxed them. The ions' part of κ is VASP's, with Born charges from a finite field at one k-point. The spectrum is VASP's, of independent electrons on a 3×3×3 mesh, with the empty bands raised by HSE06's shift. Tauc's line is fitted where α is 30,000 to 200,000 per cm, and no gap is given where it ends well below the cells' lowest transitions. The index is at 633 nm, from our DFT code's ε∞, with that spectrum's dispersion.", "check_against_measurements": {"summary": "Against measurements on dense films and bulk glasses of oxides and oxynitrides, this method's mean error, and its root-mean-square error in a change, were: density 1% low and 5% (45 cases); Young's modulus 18% low and 21% (29 cases); index 1% high and 3% (34 cases); dielectric constant κ 3% low and 37% (76 cases); Tauc gap 13% low and 23% (31 cases, and 1 with no value). Over amorphous materials of all sorts, they were 1% high and 2% for 50 bond lengths, and 1% high and 13% for 53 coordination numbers. No formation energy or thermal conductivity was compared. Those cases had ε∞ from VASP's finite field at one k-point, so the index and κ with our DFT code's ε∞ haven't been compared with measurements.", "properties": {"density": {"bar": "met", "least_change_taken_as_resolved": "12%"}, "Young's modulus": {"bar": "missed, with an error in a change of 21% (23% among films), against a bar of 11% and 64% for predicting no change", "least_change_taken_as_resolved": "26%"}, "refractive index": {"bar": "missed, with an error in a change of 4.1% among films, against a bar of 3.5% and 19% for predicting no change", "least_change_taken_as_resolved": "7%"}, "dielectric constant κ": {"bar": "missed, with an error in a change of 37% (45% among films), against a bar of 15% and 90% for predicting no change", "least_change_taken_as_resolved": "57%"}, "mean bond length": {"bar": "missed, with an error in a change of 2.7% among films, against a bar of 2% and 22% for predicting no change", "least_change_taken_as_resolved": "4%"}, "mean coordination number": {"bar": "missed, with an error in a change of 13% (15% among films), against a bar of 10% and 69% for predicting no change", "least_change_taken_as_resolved": "17%"}}}, "atoms_in_the_cell": {"In": 36, "Mg": 5, "O": 59}, "density_g_per_cm3": 6.585, "youngs_modulus_gpa": 122.606, "mean_coordination": 5.561, "mean_bond_length_angstrom": 2.15, "formation_energy_ev_per_atom": -1.899, "static_dielectric_constant": 16.485, "refractive_index": 2.17, "bulk_modulus_gpa": 124.569, "shear_modulus_gpa": 45.887, "electronic_dielectric_constant": 4.397, "hse06_gap_between_levels_at_gamma_ev": 2.161, "failures": [], "structure_from_the_learned_potential": {"cubic_cell_side_angstrom": 10.975, "positions_angstrom": {"In": [[7.688, 3.817, 0.025], [8.691, 0.393, 6.82], [5.946, 7.467, 3.64], [3.827, 5.483, 5.64], [8.013, 7.4, 1.238], [6.222, 1.205, 9.161], [10.655, 9.798, 1.579], [10.527, 2.03, 10.5], [3.644, 0.071, 7.058], [0.711, 9.531, 6.841], [9.029, 6.926, 6.309], [10.556, 5.219, 0.444], [5.182, 1.752, 1.706], [0.278, 7.448, 9.342], [5.029, 5.57, 0.306], [6.178, 2.641, 5.261], [8.532, 1.754, 2.737], [0.31, 1.039, 4.198], [5.963, 4.799, 8.129], [0.636, 4.983, 6.375], [0.426, 7.118, 3.805], [4.945, 9.392, 10.256], [8.489, 6.167, 9.033], [8.746, 9.188, 4.137], [8.957, 3.317, 7.793], [6.206, 8.59, 6.729], [3.236, 3.105, 7.762], [3.38, 6.721, 8.608], [2.39, 0.636, 1.562], [1.58, 10.073, 9.856], [8.54, 9.374, 9.547], [9.342, 4.585, 3.429], [1.781, 4.061, 2.765], [2.323, 7.162, 0.947], [2.448, 3.783, 10.641], [3.028, 9.45, 3.834]], "Mg": [[5.875, 10.655, 4.209], [0.681, 1.7, 7.461], [5.898, 4.457, 2.904], [7.175, 10.316, 1.199], [3.507, 1.692, 4.481]], "O": [[7.487, 7.544, 5.112], [5.123, 5.696, 4.174], [4.825, 2.9, 3.607], [1.328, 5.917, 10.39], [4.025, 0.144, 2.993], [8.687, 5.242, 1.496], [8.756, 2.171, 0.701], [10.662, 0.349, 6.086], [5.005, 6.649, 7.233], [6.758, 0.706, 2.701], [2.423, 9.889, 5.717], [6.727, 5.617, 9.998], [1.931, 5.241, 4.633], [1.716, 0.048, 8.081], [7.812, 2.198, 6.398], [1.949, 2.079, 3.313], [7.508, 10.766, 8.403], [2.292, 7.703, 2.984], [9.821, 8.048, 2.624], [10.456, 6.286, 7.755], [9.439, 7.164, 10.575], [6.849, 8.675, 10.791], [9.443, 4.315, 9.793], [4.862, 9.521, 8.105], [4.011, 7.363, 10.579], [9.602, 10.947, 3.255], [10.229, 2.722, 3.469], [7.514, 3.554, 3.687], [7.916, 5.15, 7.267], [0.654, 3.406, 0.757], [6.219, 6.358, 1.865], [2.44, 1.928, 6.208], [5.894, 3.683, 1.057], [4.347, 1.484, 8.474], [3.211, 10.08, 0.177], [7.173, 8.902, 2.64], [4.089, 4.712, 9.442], [2.508, 5.236, 7.291], [7.489, 10.183, 5.521], [10.683, 3.251, 6.628], [3.39, 2.242, 0.767], [4.964, 8.919, 4.741], [5.019, 0.848, 5.543], [10.112, 5.747, 4.936], [7.943, 7.953, 7.933], [1.55, 2.867, 9.008], [1.245, 10.414, 2.948], [10.49, 9.332, 8.664], [9.876, 1.538, 8.586], [7.034, 3.087, 9.047], [3.113, 5.137, 1.36], [5.876, 0.359, 0.064], [4.93, 3.832, 6.568], [1.978, 8.229, 8.376], [8.971, 10.107, 0.463], [0.646, 0.415, 0.308], [10.497, 8.39, 5.409], [0.283, 5.509, 2.43], [0.863, 8.53, 0.244]]}}, "structure_relaxed_by_dft": {"cubic_cell_side_angstrom": 10.945, "positions_angstrom": {"In": [[7.67, 3.802, 0.016], [8.668, 0.377, 6.816], [5.924, 7.454, 3.631], [3.814, 5.483, 5.624], [7.995, 7.391, 1.241], [6.188, 1.201, 9.131], [10.632, 9.772, 1.588], [10.505, 2.029, 10.452], [3.629, 0.058, 7.038], [0.707, 9.501, 6.823], [9.003, 6.899, 6.28], [10.53, 5.209, 0.438], [5.166, 1.756, 1.704], [0.281, 7.427, 9.31], [5.016, 5.553, 0.302], [6.156, 2.633, 5.244], [8.517, 1.755, 2.728], [0.317, 1.051, 4.21], [5.94, 4.786, 8.094], [0.636, 4.945, 6.36], [0.436, 7.104, 3.803], [4.93, 9.359, 10.233], [8.467, 6.154, 8.999], [8.719, 9.173, 4.132], [8.927, 3.306, 7.756], [6.185, 8.572, 6.716], [3.211, 3.098, 7.731], [3.364, 6.702, 8.592], [2.377, 0.638, 1.563], [1.579, 10.051, 9.833], [8.514, 9.35, 9.524], [9.32, 4.574, 3.421], [1.79, 4.05, 2.76], [2.307, 7.128, 0.958], [2.436, 3.778, 10.606], [3.028, 9.426, 3.827]], "Mg": [[5.86, 10.623, 4.199], [0.668, 1.685, 7.436], [5.891, 4.453, 2.899], [7.152, 10.3, 1.202], [3.494, 1.699, 4.47]], "O": [[7.475, 7.519, 5.078], [5.152, 5.677, 4.198], [4.795, 2.913, 3.597], [1.348, 5.889, 10.333], [4.025, 0.149, 2.986], [8.665, 5.224, 1.493], [8.729, 2.146, 0.687], [10.633, 0.336, 6.073], [4.991, 6.641, 7.216], [6.739, 0.717, 2.707], [2.425, 9.824, 5.714], [6.711, 5.606, 9.967], [1.927, 5.238, 4.62], [1.711, 0.055, 8.06], [7.788, 2.177, 6.371], [1.949, 2.073, 3.299], [7.455, 10.715, 8.379], [2.303, 7.684, 2.982], [9.783, 8.019, 2.619], [10.436, 6.259, 7.724], [9.428, 7.134, 10.546], [6.832, 8.645, 10.769], [9.428, 4.291, 9.751], [4.835, 9.492, 8.093], [3.999, 7.348, 10.562], [9.577, 10.93, 3.264], [10.231, 2.73, 3.437], [7.501, 3.536, 3.682], [7.888, 5.134, 7.226], [0.65, 3.394, 0.76], [6.202, 6.346, 1.862], [2.398, 1.928, 6.168], [5.883, 3.676, 1.055], [4.316, 1.485, 8.441], [3.204, 10.052, 0.194], [7.132, 8.906, 2.643], [4.082, 4.684, 9.408], [2.494, 5.225, 7.277], [7.456, 10.155, 5.521], [10.639, 3.213, 6.571], [3.376, 2.243, 0.758], [4.946, 8.892, 4.752], [4.994, 0.845, 5.53], [10.097, 5.724, 4.922], [7.922, 7.936, 7.901], [1.516, 2.848, 8.98], [1.244, 10.379, 2.963], [10.45, 9.311, 8.636], [9.826, 1.509, 8.55], [7.007, 3.078, 9.009], [3.124, 5.123, 1.365], [5.851, 0.359, 0.068], [4.903, 3.818, 6.538], [1.972, 8.213, 8.343], [8.946, 10.067, 0.474], [0.637, 0.413, 0.311], [10.476, 8.366, 5.392], [0.331, 5.536, 2.391], [0.862, 8.499, 0.248]]}}, "run_times": ["r²SCAN response to a field in our DFT code, 4 runs (100 atoms): 27 to 31 s each on one H100."]}